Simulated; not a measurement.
{"property": "formation energy and charge levels of a defect in a 2D semiconductor or insulator", "host": "monolayer PtSe₂ (1T)", "formula": "PtSe2", "defect": "an adatom of Cs", "symbol": "Cs_ad", "series": ["Adatoms on monolayer PtSe₂, with what is put in changing", "Monolayers with Cs as an adatom, with the host changing"], "method": "Plane-wave PAW DFT in our DFT code, on a free-standing monolayer that repeats only in its plane, with no symmetry and no vibrations. r²SCAN+rVV10 made 85 rough relaxations in a cell of 36 sites at one k-point, from different sites, remade bonds, random moves and net spins, and from the lowest neutral shapes among 120 relaxations in a learned potential. The search had no starts from the learned potential PET-MAD. In 3,051 other cases its starts gave a neutral form over 0.1 eV (4% of a typical gap) below the other first starts' in 1.0%, and such a form of another defect in 2.4%. That test covered only neutral states. r²SCAN+rVV10 relaxed the lowest few at each charge in the main cell of 75 sites at Γ, and HSE06, which has no dispersion here, relaxed the lowest few of those, and each charge's shape at the next. r²SCAN+rVV10 also tried HSE06's lowest. rev-vdW-DF2 relaxed only r²SCAN+rVV10's lowest, or failing that HSE06's. Each of these three functionals has its own lattice, which is held. Forces were brought under 0.025 eV/Å. The charges from −2 to +2 were tried. The screened hybrid is a single point on HSE06's structure. It is r²SCAN with a share of exact exchange that follows the sheet's calculated screening, from 6% at short range to 100% at long range. Spin–orbit coupling is only in the values that name it, which are single points with any moment along the normal. Each listed charge's lowest state in the main cell was tested by our DFT code's search for lower electronic states. A charged cell is corrected to a lone defect by our own form of the dielectric-slab correction (after Komsa and others, Phys. Rev. X 4, 031044), with r²SCAN+rVV10's static polarisabilities and the far atoms' potentials. The large cell has 192 sites.", "lab_check_and_known_error": "This kind missed its lab check for levels, sites and ionisation energies, and passed it for the type of doping. The levels were measured by tunnelling in Mo and W dichalcogenides on substrates, while these sheets are free, and are themselves uncertain by 0.1 to 0.35 eV. With spin–orbit shifts added, HSE06's one-electron levels missed 21 measured depths by 0.30 eV on average (14% of the gap, against a mark of 10%), mostly by being shallower, and ordered 87% of clearly different pairs rightly. Its charge transition levels missed 12 by 0.29 eV (15%), the screened hybrid's by 0.27 (14%), and both ordered only 55% rightly. HSE06 had the measured type of doping in 24 of 26 cases, and the site, shape or spin in 10 of 14, some of them measured on thicker crystals, and two hosts' ionisation energies missed by 3% on average. Before doubtful measurements were set aside those were 25 of 29, 10 of 15 and, for three hosts, 6%. No formation energy was checked against a measurement. In r²SCAN+rVV10, and mostly in Mo and W dichalcogenides, a cell about twice as large moved formation energies and levels by 0.02 eV on average (under 1% of the mean energy or gap), though a shallow carrier's can move by 0.2. In that functional VASP repeated 49 formation energies to 0.02 eV on average (0.7% of their mean size), and 99 levels to under 0.01 eV (0.3% of the gap). In 59 cases from across this kind, a search with three times the starts found an HSE06 state that was over 0.1 eV lower (4% of a typical gap) at 10 of 195 charges, by up to 0.85 eV, though at none in a Mo or W dichalcogenide.", "definitions": "A defect counts as named while its guests stay near their sites and no other atom leaves its own by most of a bond. Other defects of the same atoms, such as swaps, weren't searched in full. Charge transition levels are thermodynamic, between the lowest shapes and spins found at each charge, and include the weakly screened energy of charging a sheet in vacuum. Of the band gaps, only the screened hybrid's and G₀W₀'s have that energy too, so a level just beyond another method's edge (a negative depth) can be inside a free sheet's gap. The screened hybrid's depths can be a few tenths of an eV too large, as its gap is mostly wider than G₀W₀'s and lacks spin–orbit coupling. A substrate or a dielectric would narrow the gap, and make donors and acceptors shallower. A carrier spreads over the cell if its mean weight on the outer half of the atoms is over 60% of that on all. A charge that is only such a carrier isn't counted, and a method that doesn't hold a charge has no value for its levels. A defect that is positive at mid-gap acts as a donor, and one that is negative as an acceptor, while a neutral one may still be a deep trap. There two charges are given where a level lies within 0.1 eV, and a neutral defect's spread carrier counts as given up. The screening length is 2π times the in-plane polarisability. One-electron levels are Kohn–Sham eigenvalues above that method's valence band, aligned by the far atoms with no charge correction. They're among the ten bands on either side of the last filled one, less those that spread over the cell. Without spin or spin–orbit coupling each holds two electrons. HSE06's solid reservoirs have r²SCAN+rVV10's cells, which are scaled to its own minimum unless they hold layers, chains or molecules. In a limit that is rich in one of the host's elements, the monolayer sets the other's, and no further compound is considered. A method in which the monolayer is unstable against its elements has no such limits. Heights count from the bent sheet, and nearest atoms are in Å from the defect's middle, with z along the normal. Moments are Hirshfeld's. A small v is a vacancy.", "notes": ["HSE06 suits metals poorly, so its formation energies that rest on metallic Pt are less sure, though the levels don't rest on that. In HSE06, r²SCAN+rVV10 and rev-vdW-DF2 that metal has a cohesion of about 4.9, 6.1 and 5.9 eV an atom.", "Cs_ad(0) is counted, in r²SCAN+rVV10 and the runs that start from it, with another shape. There: One Cs lies 2.88 Å beyond the sheet's outer plane of atoms, in line with a site of Pt along the normal, with 3 Se at 3.57 (×2) and 3.59 Å and 1 Pt at 4.17 Å.", "At the charge +2 the whole cell distorted or no run ended, so it has no value.", "At the charge -2, r²SCAN+rVV10 didn't hold a further electron at the defect."], "host_values": {"lattice_constants_Å": {"HSE06": [3.692], "r²SCAN+rVV10": [3.684], "rev-vdW-DF2": [3.719]}, "bonds_in_HSE06_Å": {"Pt–Se": [2.5]}, "band_gap_eV": {"HSE06": 1.98, "screened hybrid": 2.47, "r²SCAN+rVV10": 1.57, "rev-vdW-DF2": 1.3, "r²SCAN+rVV10 with spin–orbit coupling": 1.4, "G₀W₀ from r²SCAN, on HSE06's structure": 2.35}, "valence_band_from_the_vacuum_eV": {"HSE06": -6.13, "screened hybrid": -6.44, "r²SCAN+rVV10": -5.95, "rev-vdW-DF2": -5.86, "r²SCAN+rVV10 with spin–orbit coupling": -5.75}, "static_screening_length_in_r²SCAN+rVV10_Å": 45.9, "formation_energy_eV_per_formula_unit": {"HSE06": -1.55, "r²SCAN+rVV10": -1.06, "rev-vdW-DF2": -0.88}}, "formation_energy_when_neutral_eV": {"caution": "Some of these results are doubtful; see the notes after them.", "from bcc Cs": {"HSE06": -1.23, "r²SCAN+rVV10": -1.58, "rev-vdW-DF2": -1.43, "r²SCAN+rVV10 in the large cell": -1.59}, "notes_on_the_results": {"caution": ["The defect overlaps its images, so this value depends on the cell's size. In r²SCAN+rVV10 it moves by +0.13 eV from Γ to the zone's boundary. In rev-vdW-DF2 and r²SCAN+rVV10 in the large cell a carrier spreads over the cell, unlike in HSE06. At the charge 0, r²SCAN+rVV10 has another shape or spin than HSE06, and rev-vdW-DF2 starts from that."]}}, "energy_released_as_the_free_neutral_atom_joins_the_sheet_eV": {"HSE06": 1.91, "r²SCAN+rVV10": 2.34, "rev-vdW-DF2": 2.14, "r²SCAN+rVV10 in the large cell": 2.35}, "charge_with_the_Fermi_level_at_mid_gap": {"HSE06": "+1", "screened hybrid": "+1", "r²SCAN+rVV10": "+1", "rev-vdW-DF2": "+1"}, "charges_stable_within_the_gap": {"HSE06": [1, 0], "screened hybrid": [1, 0]}, "charge_transition_levels": [{"transition": "(+1/0)", "caution": "Some of these results are doubtful; see the notes after them.", "from_the_vacuum_eV": {"HSE06": -4.59, "screened hybrid": -4.68, "r²SCAN+rVV10": -4.73, "rev-vdW-DF2": -4.89, "r²SCAN+rVV10 with spin–orbit coupling": -4.71, "r²SCAN+rVV10 in the large cell": -4.67}, "above_the_valence_band_eV": {"HSE06": 1.55, "screened hybrid": 1.77, "r²SCAN+rVV10": 1.22, "rev-vdW-DF2": 0.97, "r²SCAN+rVV10 with spin–orbit coupling": 1.04, "r²SCAN+rVV10 in the large cell": 1.28}, "below_the_conduction_band_eV": {"HSE06": 0.43, "screened hybrid": 0.71, "r²SCAN+rVV10": 0.35, "rev-vdW-DF2": 0.33, "r²SCAN+rVV10 with spin–orbit coupling": 0.36, "r²SCAN+rVV10 in the large cell": 0.3}, "notes_on_the_results": {"caution": ["The defect overlaps its images, so this value depends on the cell's size. In r²SCAN+rVV10 it moves by +0.13 eV from Γ to the zone's boundary. In rev-vdW-DF2 and r²SCAN+rVV10 in the large cell a carrier spreads over the cell, unlike in HSE06. At the charge 0, r²SCAN+rVV10 has another shape or spin than HSE06, and rev-vdW-DF2 starts from that."]}}, {"transition": "(0/-1)", "caution": "Some of these results are doubtful; see the notes after them.", "from_the_vacuum_eV": {"HSE06": -3.84, "screened hybrid": -3.95}, "above_the_valence_band_eV": {"HSE06": 2.29, "screened hybrid": 2.49}, "below_the_conduction_band_eV": {"HSE06": -0.31, "screened hybrid": -0.02}, "notes_on_the_results": {"caution": ["The defect overlaps its images, so this value depends on the cell's size. At the charge 0, r²SCAN+rVV10 has another shape or spin than HSE06, and rev-vdW-DF2 starts from that."]}}], "agreement_of_the_methods": "HSE06, r²SCAN+rVV10 and rev-vdW-DF2 agree on the sign of the formation energy from the elements, and span 0.35 eV, or 22% of the largest. HSE06, screened hybrid, r²SCAN+rVV10 and rev-vdW-DF2 agree on its charge at mid-gap. From the vacuum, the 4 functionals' (+1/0) levels span 0.30 eV, or 15% of HSE06's gap. From the vacuum, the 2 functionals' (0/-1) levels span 0.11 eV, or 6% of HSE06's gap.", "states": [{"charge": 1, "method": "HSE06", "net_spin_μB": 0, "structure": "One Cs lies 3.11 Å beyond the sheet's outer plane of atoms, in line with a site of Pt along the normal, with 3 Se at 3.76 Å and 1 Pt at 4.40 Å.", "Bader_charges_e": ["Cs +0.92"], "one_electron_levels_in_the_gap_eV": {"HSE06": [], "r²SCAN+rVV10 with spin–orbit coupling": []}, "charge_correction_eV": 1.22, "nearest_atoms": ["Cs 0.00 0.00 4.42", "Se -1.85 -1.07 1.33", "Se 0.01 2.14 1.33", "Se 1.86 -1.07 1.33", "Pt 0.01 0.00 0.03"], "next_states_found": [{"higher_by_eV": {"HSE06": 0.02}, "net_spin_μB": 0, "structure": "One Cs lies 3.12 Å beyond the sheet's outer plane of atoms, in line with a site of Se on the sheet's far side along the normal, with 3 Se at 3.78 Å."}]}, {"charge": 0, "method": "HSE06", "net_spin_μB": 1, "structure": "One Cs lies 2.95 Å beyond the sheet's outer plane of atoms, in line with a site of Se on the sheet's far side along the normal, with 3 Se at 3.62 Å.", "largest_moments_μB": ["Pt 0.11", "Pt 0.11", "Pt 0.10", "Se 0.06", "Se 0.05"], "Bader_charges_e": ["Cs +0.88"], "one_electron_levels_in_the_gap_eV": {"HSE06": ["1.67: up, filled, 60% on Se, 37% on Pt"], "r²SCAN+rVV10 with spin–orbit coupling": ["1.30: filled"]}, "nearest_atoms": ["Cs 0.00 0.00 4.26", "Se -1.81 1.05 1.32", "Se 0.01 -2.11 1.32", "Se 1.84 1.05 1.32", "Pt -1.83 -1.07 0.01", "Pt 0.01 2.13 0.01", "Pt 1.86 -1.07 0.01"], "next_states_found": [{"higher_by_eV": {"HSE06": 0.01}, "net_spin_μB": 1, "structure": "One Cs lies 2.89 Å beyond the sheet's outer plane of atoms, in line with a site of Pt along the normal, with 3 Se at 3.60 Å and 1 Pt at 4.19 Å."}]}, {"charge": -1, "method": "HSE06", "net_spin_μB": 0, "structure": "One Cs lies 2.78 Å beyond the sheet's outer plane of atoms, in line with a site of Pt along the normal, with 3 Se at 3.51 Å and 1 Pt at 4.08 Å.", "Bader_charges_e": ["Cs +0.82"], "one_electron_levels_in_the_gap_eV": {"HSE06": ["1.74: filled, 59% on Se, 38% on Pt"]}, "charge_correction_eV": 0.35, "nearest_atoms": ["Cs 0.00 0.00 4.10", "Se 0.00 2.13 1.31", "Se -1.85 -1.07 1.31", "Se 1.86 -1.08 1.31", "Pt 0.01 -0.01 0.02"], "next_states_found": [{"higher_by_eV": {"HSE06": 0.01}, "net_spin_μB": 0, "structure": "One Cs lies 2.85 Å beyond the sheet's outer plane of atoms, in line with a site of Se on the sheet's far side along the normal, with 3 Se at 3.52 Å."}]}], "lowest_neutral_shapes_of_the_search": [{"method": "r²SCAN+rVV10, roughly, in the small cell", "above_the_lowest_eV": 0.0, "net_spin_μB": 1, "structure": "One Cs lies 2.80 Å beyond the sheet's outer plane of atoms, in line with a site of Pt along the normal, with 3 Se at 3.50 (×2) and 3.53 Å and 1 Pt at 4.09 Å."}, {"method": "r²SCAN+rVV10, roughly, in the small cell", "above_the_lowest_eV": 0.03, "net_spin_μB": 1, "structure": "One Cs lies 2.80 Å beyond the sheet's outer plane of atoms, in line with a site of Se on the sheet's far side along the normal, with 3 Se at 3.50 (×2) and 3.52 Å."}], "run_times": ["r²SCAN+rVV10 single point in our DFT code (36 atoms): 16 s on 4 vCPUs (AMD EPYC).", "r²SCAN+rVV10 rough relaxations of the search, up to eight in turn, in our DFT code, 19 runs (37 atoms): 52 to 8,762 s each on 4 vCPUs (AMD EPYC 9755).", "relaxations with a learned potential, and not DFT (37 atoms): 5 s on one shared H100.", "r²SCAN+rVV10 single point in our DFT code, 4 runs (75 to 76 atoms): 33 to 164 s each on 16 vCPUs (AMD EPYC, AMD EPYC 9755).", "r²SCAN+rVV10 relaxation in our DFT code, 7 runs (76 atoms): 114 to 2,145 s each on 16 vCPUs (AMD EPYC 9755).", "HSE06 single point in our DFT code (75 atoms): 15 s on one H200.", "HSE06 relaxation in our DFT code, 8 runs (76 atoms): 12 to 23 s each on one H100.", "HSE06 search for a lower electronic state in our DFT code, 6 runs (76 atoms): 31 to 108 s each on one H100.", "r²SCAN+rVV10 search for a lower electronic state in our DFT code, 4 runs (76 atoms): 353 to 438 s each on 16 vCPUs (AMD EPYC 9755).", "screened hybrid single point in our DFT code (75 atoms): 23 s on one H200.", "screened hybrid single point with a search for a lower electronic state in our DFT code, 3 runs (76 atoms): 37 to 90 s each on one H100.", "rev-vdW-DF2 single point in our DFT code (75 atoms): 21 s on 16 vCPUs (AMD EPYC).", "rev-vdW-DF2 relaxation with a search for a lower electronic state in our DFT code, 3 runs (76 atoms): 51 to 144 s each on 16 vCPUs (AMD EPYC 9755, Intel Xeon 6975P-C).", "r²SCAN+rVV10 spin–orbit single point in our DFT code (75 atoms): 12 s on one H100.", "r²SCAN+rVV10 spin–orbit single point with a search for a lower electronic state in our DFT code, 2 runs (76 atoms): 21 to 31 s each on one H100.", "r²SCAN+rVV10 single point in our DFT code (192 atoms): 16 s on one H200.", "r²SCAN+rVV10 relaxation in our DFT code, 2 runs (193 atoms): 25 to 33 s each on one H100."]}